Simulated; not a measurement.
{"formula": "Ag3VO4", "space_group": "I-42m", "property": "large polarons", "method": {"name": "r²SCAN, by Fröhlich's model and Feynman's solution of it, from the band masses, the Born charges and the vibrations at Γ", "program": "dft", "known_error": "In our tests on six simple semiconductors and halides, the electrons' coupling lay within 20% of the value that follows from measurements in five (listed by Devreese, arXiv:cond-mat/0004497) and was half of it in CuCl (whose measured phonon we took from memory), and holes, edges of d or f bands and compounds of Pb, Bi or Po weren't tested."}, "notes": ["Masses are in electron masses, at the polar phonons' energy from each band edge, and α is the Fröhlich coupling. The model leaves out short-range forces, which can trap a carrier whatever its α.", "Here k is in the reciprocal vectors of the cell that is given.", "The remaining notes are on the crystal's structure and ground state.", "A real form can lie above another if it is made at high pressure or temperature. DFT can also misrank two forms, as r²SCAN puts rutile above anatase, and hcp Co above bcc.", "r²SCAN puts Cu's and Ag's filled d levels too high, so such a compound's gap is typically 0.8 to 1.5 eV too narrow, and can close."], "caution": "Some of these results are doubtful; see the notes after them.", "values": {"electron_frohlich_coupling": null, "electron_polaron_binding_meV": null, "electron_polaron_mass_m_e": null, "hole_frohlich_coupling": null, "hole_polaron_binding_meV": null, "hole_polaron_mass_m_e": null, "mean_longitudinal_polar_phonon_meV": null}, "structure": {"cell": {"a": 4.975, "c": 9.804}, "sites": [["Ag", "2a", 0, 0, 0], ["Ag", "4d", 0, 0.5, 0.25], ["V", "2b", 0, 0, 0.5], ["O", "8i", 0.2003, 0.2003, 0.3988]], "relaxed_in": "r²SCAN", "starting_structure": "a measured one from the Crystallography Open Database"}, "ground_state": {"method": "r²SCAN", "program": "dft", "energy_above_hull_meV_per_atom": 37, "magnetic_order": "none"}, "notes_on_the_results": {"notes": ["A vibration at Γ is imaginary, at 35i cm⁻¹, so the crystal would distort. That vibration's kinetic energy is 85% Ag.", "ε∞ is 5.00. What follows is for the undistorted crystal, and leaves out any vibration that stays imaginary with the long wave's own field. By the others, 1/ε∞ − 1/ε₀, as a mean over directions, is 0.0978. The longitudinal polar modes that screen most lie between 20 and 102 meV. One mean stands for them only roughly. Of all this, only ε∞ counts as a value.", "Electrons, at Γ: the conductivity mass is 0.68, and α uses ⟨√m⟩² = 0.68. Summed over the polar modes, α is 1.62, and with a mean phonon of 40 meV the length √(ħ/2mω) is 11.9 Å. The polaron is bound by 66.0 meV, and its mass is 0.91. None of these numbers for the electrons counts as a value, since the crystal would distort.", "Holes, at a point near k = (0.46, 0, 0): the conductivity mass is 1.6, and α uses ⟨√m⟩² = 1.6. Summed over the polar modes, α is 2.51, and with a mean phonon of 40 meV the length √(ħ/2mω) is 7.6 Å. The polaron is bound by 104 meV, and its mass is 2.7. None of these numbers for the holes counts as a value, since the crystal would distort.", "With so narrow a calculated gap, ε∞ and a light band's mass can be far off, and the polarons' values with them.", "The remaining notes are on the crystal's structure and ground state.", "The crystal lies 37 meV per atom above another structure of this formula, a measured one (COD 4001677) in space group C2/c."]}, "run_times": {"this_property": ["r²SCAN DFPT Γ-point phonons, permittivity and Born charges with their ground state (8 atoms, 200 k-points, further k-points of its own for the field's response): 40 s on 16 vCPUs (AMD EPYC).", "r²SCAN DFPT Γ-point phonons with their ground state (8 atoms, 800 k-points): 73 s on 16 vCPUs (AMD EPYC).", "r²SCAN single point with band energies, 4 runs (8 atoms, 200 k-points): from 8 s (bands at 1 k-point) to 17 s (bands at 99 k-points) on 4 vCPUs (AMD EPYC), summing to 49 s.", "Together these used 33 vCPU-minutes."]}}